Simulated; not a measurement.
{"formula": "CoAs", "space_group": "Pnma", "property": "Raman spectrum", "method": {"name": "harmonic modes at Γ, from force constants by displacements in r²SCAN", "program": "The DFT code, with our own scripts for the modes and their symmetries", "known_error": "In our tests on 8 metals, half of 23 measured Raman lines were met within 2.1%, but three were 13 to 15% off."}, "notes": ["Only a few kinds of bond are examined in naming a mode's motion, so it may also stretch others.", "The lines' areas aren't calculated.", "Scattering by magnons is left out.", "The k-points can move a metal's low modes far: in our tests a denser mesh raised one by half in one metal, and made a large imaginary one real in another.", "The remaining notes are on the crystal's structure and ground state.", "r²SCAN puts the magnetic metals Cr, Fe and Co too low in energy beside many of their compounds, so one that has been made can seem unstable, most of all where that element is among its competing phases.", "r²SCAN can give a metal moments that are too large, or that the real one lacks, and can choose the wrong order."], "caution": "Some of these results are doubtful; see the notes after them.", "structure": {"cell": {"a": 5.218, "b": 3.455, "c": 5.86}, "sites": [["Co", "4c", -0.0013, 0.25, 0.2054], ["As", "4c", 0.2034, 0.25, 0.5855]], "relaxed_in": "r²SCAN", "starting_structure": "a measured one from the Crystallography Open Database"}, "values": {"lines_allowed_by_symmetry": 12, "strongest_line_cm-1": null, "strongest_line_percent_of_area": null, "strongest_line_efficiency_1e-9_per_cm_per_sr": null, "total_efficiency_1e-9_per_cm_per_sr": null, "lines": [{"frequency_cm-1": 120, "symmetry": "B1g", "kinetic_energy_and_motion": "Co 54%, As 46%"}, {"frequency_cm-1": 145, "symmetry": "B3g", "kinetic_energy_and_motion": "Co 73%, As 27%"}, {"frequency_cm-1": 149, "symmetry": "Ag", "kinetic_energy_and_motion": "Co 55%, As 45%"}, {"frequency_cm-1": 157, "symmetry": "Ag", "kinetic_energy_and_motion": "Co 58%, As 42%"}, {"frequency_cm-1": 193, "symmetry": "Ag", "kinetic_energy_and_motion": "As 57%, Co 43%"}, {"frequency_cm-1": 207, "symmetry": "B2g", "kinetic_energy_and_motion": "As 88%"}, {"frequency_cm-1": 214, "symmetry": "B3g", "kinetic_energy_and_motion": "As 73%, Co 27%"}, {"frequency_cm-1": 215, "symmetry": "B2g", "kinetic_energy_and_motion": "Co 81%, As 19%"}, {"frequency_cm-1": 237, "symmetry": "B2g", "kinetic_energy_and_motion": "As 64%, Co 36%"}, {"frequency_cm-1": 241, "symmetry": "B1g", "kinetic_energy_and_motion": "As 54%, Co 46%; stretches Co–As"}, {"frequency_cm-1": 257, "symmetry": "Ag", "kinetic_energy_and_motion": "As 57%, Co 43%; stretches Co–As"}, {"frequency_cm-1": 302, "symmetry": "B2g", "kinetic_energy_and_motion": "Co 72%, As 28%; stretches Co–As"}], "optical_modes_by_where_symmetry_allows_them": {"Raman": "4Ag + 2B1g + 4B2g + 2B3g", "infrared": "3B1u + B2u + 3B3u", "neither Raman nor infrared": "2Au"}}, "ground_state": {"method": "r²SCAN", "program": "dft", "energy_above_hull_meV_per_atom": 17, "magnetic_order": "ferromagnetic"}, "notes_on_the_results": {"notes": ["In r²SCAN the crystal has no gap, so any laser would be in resonance.", "A separate calculation of its harmonic spectrum, by frozen waves, found no imaginary mode at its own wavevectors."]}, "run_times": {"this_property": ["r²SCAN finite-difference Γ-point phonons with their ground state (8 atoms, 840 k-points, spin-polarised): 12 min on 16 vCPUs (AMD EPYC)."]}}